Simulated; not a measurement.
{"formula": "Lu2SiO5", "space_group": "C2/c", "property": "lattice thermal conductivity", "of": {"temperature_K": 300}, "method": {"name": "the phonons' Boltzmann equation with three-phonon, four-phonon and isotope scattering, and wave-like tunnelling between branches, on forces from r²SCAN", "program": "The DFT code, phono3py 4.13 and FourPhonon 1.3, with our own scripts for the force constants", "known_error": "In our test of r²SCAN near 300 K on 44 crystals that are bonded in three dimensions, it lay typically 13% above single crystals' measured values and 50% above polycrystals', and one in ten was off by a factor of 2."}, "notes": ["The conductivity is a mean over directions, for the perfect lattice as it is at 0 K, whether or not that survives to this temperature.", "The force constants were fitted to the forces in 70 randomly displaced supercells, with Born charges found by perturbation theory with r²SCAN.", "The strongest bonds set the cubic forces' share, which says little of a loosely held atom.", "The carriers' medians are weighted by the heat that each mode carries, and that of the free path needn't be the product of the other two. These medians follow whichever modes still carry the heat, so more scattering can raise them.", "Branches are counted from the lowest at each wavevector.", "The phonons' mesh has 210 wavevectors, and a listed mode's share of the heat is that of all its equivalent wavevectors together. The modes nearest Γ also stand for the longer waves that the mesh misses, so their shares, and those of the lowest frequencies, depend on the mesh.", "Tunnelling between branches is in the conductivity, and is left out of the shares of the heat and of the medians.", "The grains' walls are taken to scatter every phonon. The values by axis within one grain have the bulk crystal's tunnelling.", "An element's sites are numbered in the order in which the structure lists them.", "Wavevectors q are in the reciprocal axes of the conventional cell.", "The remaining notes are on the crystal's structure and ground state.", "The gap in r²SCAN is typically 20 to 30% too narrow, by our tests."], "structure": {"cell": {"a": 14.256, "b": 6.641, "c": 10.225, "beta": 122.16}, "sites": [["Lu", "8f", 0.0371, 0.2438, 0.4675], ["Lu", "8f", 0.1408, 0.1225, 0.8371], ["Si", "8f", 0.1823, 0.4076, 0.3067], ["O", "8f", 0.0177, 0.0969, 0.8976], ["O", "8f", 0.0889, 0.4918, 0.1367], ["O", "8f", 0.1203, 0.2108, 0.325], ["O", "8f", 0.2018, 0.1502, 0.6769], ["O", "8f", 0.202, 0.4281, 0.9367]], "relaxed_in": "r²SCAN", "starting_structure": "a measured one from the Crystallography Open Database"}, "values": {"conductivity_W_per_m_K": 3.5, "conductivity_by_axis_W_per_m_K": {"a": 3.6, "b": 3.7, "c": 3.4}, "principal_conductivities_W_per_m_K": [3.1, 3.6, 3.7], "isotopically_pure_conductivity_W_per_m_K": 3.5, "conductivity_in_100_nm_grains_W_per_m_K": 2.4, "conductivity_by_axis_within_one_100_nm_grain_W_per_m_K": {"a": 2.4, "b": 2.6, "c": 2.3}, "frequency_below_which_heat_is_carried_in_100_nm_grains_cm-1": {"50%": 57, "90%": 198}, "percent_of_heat_by_the_lowest_three_branches_in_100_nm_grains": 61, "lattice_thermal_diffusivity_mm2_per_s": 1.5, "isochoric_heat_capacity_MJ_per_m3_K": 2.34, "heat_carriers": {"median_free_path_nm": 34, "median_speed_km_per_s": 2.5, "median_lifetime_ps": 12, "percent_of_heat_capacity_that_carries_half_the_heat": 0.58}, "frequency_below_which_heat_is_carried_cm-1": {"50%": 47, "90%": 143}, "percent_of_heat_by_frequency_cm-1": {"0 to 50": 56, "50 to 100": 28, "100 to 150": 6, "150 to 200": 3, "200 to 250": 1, "250 to 300": 1, "over 300": 5}, "percent_of_heat_by_branch": {"1": 29, "2": 31, "3": 13, "4": 4, "5": 2, "6": 2, "7 to 96": 20}, "modes_that_carry_the_most_heat": [{"branch": 2, "at": "q = (0, 0, 1/5)", "equivalent_wavevectors": 2, "frequency_cm-1": 25, "speed_km_per_s": 3.8, "lifetime_ps": 60, "percent_of_heat": 4.8}, {"branch": 2, "at": "q = (1/3, 0, −1/5)", "equivalent_wavevectors": 2, "frequency_cm-1": 23, "speed_km_per_s": 3.0, "lifetime_ps": 74, "percent_of_heat": 4.0}, {"branch": 1, "at": "q = (0, 1/7, 1/5)", "equivalent_wavevectors": 4, "frequency_cm-1": 30, "speed_km_per_s": 3.2, "lifetime_ps": 32, "percent_of_heat": 3.2}, {"branch": 1, "at": "q = (1/3, 0, 0)", "equivalent_wavevectors": 2, "frequency_cm-1": 28, "speed_km_per_s": 2.9, "lifetime_ps": 64, "percent_of_heat": 3.2}, {"branch": 2, "at": "q = (0, 1/7, 0)", "equivalent_wavevectors": 2, "frequency_cm-1": 23, "speed_km_per_s": 3.1, "lifetime_ps": 61, "percent_of_heat": 3.1}, {"branch": 2, "at": "q = (1/3, 1/7, −1/5)", "equivalent_wavevectors": 4, "frequency_cm-1": 35, "speed_km_per_s": 3.0, "lifetime_ps": 28, "percent_of_heat": 2.5}, {"branch": 1, "at": "q = (1/3, 1/7, −1/5)", "equivalent_wavevectors": 4, "frequency_cm-1": 31, "speed_km_per_s": 2.8, "lifetime_ps": 30, "percent_of_heat": 2.4}, {"branch": 1, "at": "q = (0, 1/7, 0)", "equivalent_wavevectors": 2, "frequency_cm-1": 18, "speed_km_per_s": 2.4, "lifetime_ps": 76, "percent_of_heat": 2.3}], "heat_capacity_weighted_anharmonic_linewidth_percent_of_frequency": 1.8, "cubic_forces_at_classical_thermal_displacements_percent_of_harmonic": 14, "four_phonon_percent_of_heat_carrying_phonons_scattering": 8, "tunnelling_percent_of_conductivity": 11}, "measured": ["Measured: thermal conductivity 4.9 W/(m K) (monoclinic, single crystal, 303 K, undoped).", "Measured: thermal conductivity 5.3 W/(m K) (monoclinic C, single crystal)."], "ground_state": {"method": "r²SCAN", "program": "dft", "energy_above_hull_meV_per_atom": 0, "magnetic_order": "none"}, "notes_on_the_results": {"notes": ["The direction of the lowest principal value lies 10° from the normal to a and b.", "The conductivity would be 8% higher without four-phonon scattering, and unchanged in the relaxation-time approximation.", "Our own correction for the longest sound waves, which phono3py's mesh samples poorly, gives 16% of the conductivity.", "Tunnelling isn't calculated again for the mean values without four-phonon scattering, with one isotope of each element and in grains, but is held at 0.39 W/(m K).", "By the fitted force constants, the lowest optical mode at Γ is 56 cm⁻¹, with 78% of its kinetic energy on Lu (60% on Lu2 and 18% on Lu1) and 19% on O (11% on O5); and the lowest mode of the waves that double the cell, at q = (1, 0, 1/2), is 42 cm⁻¹, moving the atoms mostly along b, with 79% of its kinetic energy on Lu (54% on Lu2 and 25% on Lu1) and 17% on O.", "A separate calculation of its harmonic spectrum, by frozen waves, found no imaginary mode at its own wavevectors.", "The remaining notes are on the crystal's structure and ground state.", "An estimate puts this formula's other structure higher. It rests on a stored DFT result in the DFT code's r²SCAN."]}, "run_times": {"this_property": ["Drawing of randomly displaced supercells: 5 s on 4 vCPUs (AMD EPYC).", "r²SCAN single point, 72 runs: from 13 s (96 atoms, 4 k-points) to 62 s (160 atoms, 6 k-points) on 16 vCPUs (AMD EPYC), summing to 29 min.", "r²SCAN single point, 2 runs (96 atoms, 2 k-points): 30 to 32 s each on 4 vCPUs (AMD EPYC).", "r²SCAN DFPT permittivity and Born charges with their ground state (32 atoms, 30 k-points, further k-points of its own for the field's response): 50 s on 16 vCPUs (AMD EPYC).", "phono3py and FourPhonon, phonon Boltzmann transport with three-phonon scattering and randomly sampled four-phonon processes, after a fit of force constants to given forces (32 atoms, 210 three-phonon q-points): 9.5 min on 16 vCPUs (AMD EPYC).", "Together these used 11 vCPU-hours."]}}